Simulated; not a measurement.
{"material": "Au(001) on TiC(001) (rock salt structure)", "family": "metal films on conducting carbides and nitrides", "design": {"metal": "Au(001)", "substrate": "TiC(001)"}, "interface": "Au(001) on TiC(001) (rock salt structure)", "metal_structure": "fcc", "model": "A clean film on a clean face, at 0 K. It is strained to a common cell with at least six of its atoms to a layer, and never to a smaller one or a multiple of that, even where the two lattices match, so it usually meets the face at many different sites. The work of adhesion is the work to part them, or twice the metal's surface energy if that is less. The contact angle follows from it by the Young–Dupré equation.", "method": "r²SCAN+rVV10 with PAW at 450 eV, in the DFT code. The learned potential PET-MAD searched for the face's reconstruction and the film's placing, and DFT relaxed the lowest that it found, with the ceramic's lower half held and the film's outer layers rigid. There is no dipole correction. Each material's crystal and surface energy, and an insulator's band edges, were calculated once beforehand, and aren't among this design's timed runs.", "check_against_measurements": {"summary": "The work of adhesion was compared with published wetting, mostly read at second hand (Samsonov 1980, Xiao 1996, Nicholas 1998, Frage 2002, and others). Nearly all is of liquid drops, whose works were divided by 0.78, the median ratio of the liquids' measured tensions to the calculated surface energies. Only six pairs on these crystals were scored, too few for a verdict. Changes between Ag, Cu, Co and Ni on TiN were 0.89 J/m² off, against 1.68 for predicting none. The one change of substrate was 2.7 J/m² off, against a single doubtful angle for Co on ZrN, so the least change is supported only for a change of metal. On TiN and TiC, Ag, Cu, Co and Sn came out 0.5 to 1.2 J/m² too high. Pairs that reacted in the laboratory or were disputed were left out, though some are allowed here, such as Co on TiC. The angle was not scored, and the height is unchecked. Those six are all on the rock salt structure. Two that were found later, Cu on Mo₂C and Ag on Ti₂SnC, were missed by 0.1 and 0.2 J/m². The second was calculated to wet fully, so its value is just twice silver's surface energy. The other structures are unchecked, as are films of Sb, Bi and compounds.", "properties": {"work of adhesion": {"bar": "missed, with an error in a change of 1.30 J/m² where at most 0.45 was allowed, on 4 independent changes where 8 were needed", "least_change_taken_as_resolved": "1.5 J/m²"}}}, "caution": "Some of these results are doubtful; see the notes after them.", "work_of_adhesion_J_per_m2": 2.15, "work_to_part_J_per_m2": 2.15, "work_to_part_before_sides_relax_J_per_m2": 2.71, "work_to_part_by_PET_MAD_J_per_m2": 1.68, "given_back_as_sides_relax_J_per_m2": {"film": 0.55, "ceramic": 0.01}, "contact_angle_degrees": 57, "metal_surface_energy_J_per_m2": 1.39, "ceramic_surface_energy_mean_of_both_faces_J_per_m2": 2.1, "first_layer_above_highest_ceramic_atom_angstrom": 2.2, "first_layer_to_nearest_ceramic_atom": {"Au–C": {"least_angstrom": 2.14, "mean_angstrom": 2.3, "film_atoms": 10, "film_atoms_near_the_least": 9, "near_means_within_angstrom": 0.35}, "Au–Ti": {"least_angstrom": 2.8, "mean_angstrom": 2.98, "film_atoms": 10, "film_atoms_near_the_least": 10, "near_means_within_angstrom": 0.35}}, "in_the_top_angstrom_of_a_cell_of_the_bare_face": "1 C and 1 Ti", "area_angstrom2": 84.0, "film_principal_strains": [-0.0003, -0.0003], "angle_as_laid_between_film_shortest_in_plane_bond_and_face_shortest_repeat_degrees": 18.4, "k_mesh": [3, 3, 1], "structure_relaxed_by_PET_MAD": {"cell_angstrom": [[9.166, 0.0, 0.0], [0.0, 9.166, 0.0], [0.0, 0.0, 26.334]], "elements": ["C", "C", "C", "C", "C", "C", "C", "C", "C", "Ti", "Ti", "Ti", "Ti", "Ti", "Ti", "Ti", "Ti", "Ti", "C", "C", "C", "C", "C", "C", "C", "C", "C", "Ti", "Ti", "Ti", "Ti", "Ti", "Ti", "Ti", "Ti", "Ti", "C", "C", "C", "C", "C", "C", "C", "C", "C", "Ti", "Ti", "Ti", "Ti", "Ti", "Ti", "Ti", "Ti", "Ti", "C", "C", "C", "C", "C", "C", "C", "C", "C", "Ti", "Ti", "Ti", "Ti", "Ti", "Ti", "Ti", "Ti", "Ti", "Au", "Au", "Au", "Au", "Au", "Au", "Au", "Au", "Au", "Au", "Au", "Au", "Au", "Au", "Au", "Au", "Au", "Au", "Au", "Au", "Au", "Au", "Au", "Au", "Au", "Au", "Au", "Au", "Au", "Au", "Au", "Au", "Au", "Au", "Au", "Au", "Au", "Au", "Au", "Au"], "positions_angstrom": [[1.528, 1.527, 5.5], [1.528, 4.582, 5.5], [1.528, 7.637, 5.5], [4.583, 1.527, 5.5], [4.583, 4.582, 5.5], [4.583, 7.637, 5.5], [7.639, 1.527, 5.5], [7.639, 4.582, 5.5], [7.639, 7.637, 5.5], [0.0, 9.166, 5.599], [0.0, 3.055, 5.599], [0.0, 6.11, 5.599], [3.056, 9.166, 5.599], [3.056, 3.055, 5.599], [3.056, 6.11, 5.599], [6.111, 9.166, 5.599], [6.111, 3.055, 5.599], [6.111, 6.11, 5.599], [0.0, 0.0, 7.687], [0.0, 3.055, 7.687], [0.0, 6.111, 7.687], [3.055, 0.0, 7.687], [3.055, 3.055, 7.687], [3.055, 6.111, 7.687], [6.111, 0.0, 7.687], [6.111, 3.055, 7.687], [6.111, 6.111, 7.687], [1.528, 1.528, 7.687], [1.528, 4.583, 7.687], [1.528, 7.638, 7.687], [4.583, 1.528, 7.687], [4.583, 4.583, 7.687], [4.583, 7.638, 7.687], [7.638, 1.528, 7.687], [7.638, 4.583, 7.687], [7.638, 7.638, 7.687], [1.529, 1.526, 9.871], [1.529, 4.583, 9.863], [1.529, 7.636, 9.864], [4.586, 1.526, 9.864], [4.588, 4.584, 9.86], [4.587, 7.633, 9.861], [7.638, 1.526, 9.864], [7.636, 4.585, 9.861], [7.636, 7.634, 9.861], [-0.001, -0.0, 9.832], [-0.001, 3.059, 9.832], [-0.001, 6.113, 9.827], [3.058, -0.001, 9.832], [3.059, 3.058, 9.832], [3.059, 6.111, 9.826], [6.112, -0.001, 9.826], [6.112, 3.058, 9.826], [6.112, 6.112, 9.819], [9.159, 0.0, 11.995], [9.166, 3.064, 11.993], [9.167, 6.114, 12.005], [3.057, -0.006, 11.994], [3.063, 3.057, 11.992], [3.056, 6.108, 12.006], [6.108, 0.0, 12.006], [6.115, 3.056, 12.006], [6.112, 6.111, 12.046], [1.529, 1.53, 11.963], [1.53, 4.59, 11.933], [1.531, 7.636, 11.934], [4.59, 1.53, 11.934], [4.597, 4.596, 11.94], [4.596, 7.628, 11.94], [7.636, 1.529, 11.935], [7.63, 4.597, 11.941], [7.629, 7.63, 11.941], [15.33, 9.17, 14.167], [12.444, 9.044, 14.107], [9.176, 6.061, 14.165], [15.277, 6.106, 14.269], [12.344, 12.442, 14.106], [10.698, 10.696, 15.39], [9.046, 8.949, 14.109], [12.215, 6.16, 14.166], [8.948, 12.339, 14.106], [15.227, 12.208, 14.166], [16.11, 7.927, 16.51], [13.47, 6.933, 16.512], [10.698, 6.116, 16.52], [7.93, 5.288, 16.509], [15.282, 10.692, 16.52], [12.733, 9.626, 16.755], [9.637, 8.665, 16.757], [14.458, 13.46, 16.513], [11.76, 12.73, 16.756], [8.666, 11.758, 16.755], [14.37, 8.862, 18.784], [11.62, 7.945, 18.784], [8.87, 7.029, 18.784], [15.286, 6.112, 18.784], [13.453, 11.612, 18.784], [10.703, 10.695, 18.784], [7.954, 9.778, 18.784], [12.536, 5.196, 18.784], [9.787, 13.445, 18.784], [16.203, 12.528, 18.784], [16.203, 7.945, 20.834], [13.453, 7.029, 20.834], [10.703, 6.112, 20.834], [7.954, 5.196, 20.834], [15.286, 10.695, 20.834], [12.536, 9.778, 20.834], [9.787, 8.862, 20.834], [14.37, 13.445, 20.834], [11.62, 12.528, 20.834], [8.87, 11.612, 20.834]]}, "structure_relaxed_by_DFT": {"cell_angstrom": [[9.166, 0.0, 0.0], [0.0, 9.166, 0.0], [0.0, 0.0, 26.334]], "elements": ["C", "C", "C", "C", "C", "C", "C", "C", "C", "Ti", "Ti", "Ti", "Ti", "Ti", "Ti", "Ti", "Ti", "Ti", "C", "C", "C", "C", "C", "C", "C", "C", "C", "Ti", "Ti", "Ti", "Ti", "Ti", "Ti", "Ti", "Ti", "Ti", "C", "C", "C", "C", "C", "C", "C", "C", "C", "Ti", "Ti", "Ti", "Ti", "Ti", "Ti", "Ti", "Ti", "Ti", "C", "C", "C", "C", "C", "C", "C", "C", "C", "Ti", "Ti", "Ti", "Ti", "Ti", "Ti", "Ti", "Ti", "Ti", "Au", "Au", "Au", "Au", "Au", "Au", "Au", "Au", "Au", "Au", "Au", "Au", "Au", "Au", "Au", "Au", "Au", "Au", "Au", "Au", "Au", "Au", "Au", "Au", "Au", "Au", "Au", "Au", "Au", "Au", "Au", "Au", "Au", "Au", "Au", "Au", "Au", "Au", "Au", "Au"], "positions_angstrom": [[1.528, 1.527, 5.5], [1.528, 4.582, 5.5], [1.528, 7.637, 5.5], [4.583, 1.527, 5.5], [4.583, 4.582, 5.5], [4.583, 7.637, 5.5], [7.639, 1.527, 5.5], [7.639, 4.582, 5.5], [7.639, 7.637, 5.5], [0.0, 9.166, 5.599], [0.0, 3.055, 5.599], [0.0, 6.11, 5.599], [3.056, 9.166, 5.599], [3.056, 3.055, 5.599], [3.056, 6.11, 5.599], [6.111, 9.166, 5.599], [6.111, 3.055, 5.599], [6.111, 6.11, 5.599], [0.0, 0.0, 7.687], [0.0, 3.055, 7.687], [0.0, 6.111, 7.687], [3.055, 0.0, 7.687], [3.055, 3.055, 7.687], [3.055, 6.111, 7.687], [6.111, 0.0, 7.687], [6.111, 3.055, 7.687], [6.111, 6.111, 7.687], [1.528, 1.528, 7.687], [1.528, 4.583, 7.687], [1.528, 7.638, 7.687], [4.583, 1.528, 7.687], [4.583, 4.583, 7.687], [4.583, 7.638, 7.687], [7.638, 1.528, 7.687], [7.638, 4.583, 7.687], [7.638, 7.638, 7.687], [1.533, 1.533, 9.861], [1.534, 4.588, 9.854], [1.533, 7.645, 9.855], [4.587, 1.533, 9.855], [4.592, 4.59, 9.845], [4.59, 7.642, 9.848], [7.644, 1.534, 9.854], [7.643, 4.593, 9.846], [7.641, 7.644, 9.85], [0.004, 0.006, 9.825], [0.006, 3.062, 9.824], [0.006, 6.118, 9.82], [3.06, 0.004, 9.825], [3.062, 3.059, 9.824], [3.061, 6.116, 9.818], [6.115, 0.006, 9.82], [6.117, 3.06, 9.818], [6.117, 6.118, 9.807], [9.174, 0.016, 12.01], [9.181, 3.067, 12.005], [9.174, 6.132, 11.997], [3.059, 0.008, 12.014], [3.068, 3.06, 12.01], [3.071, 6.111, 11.995], [6.11, 0.008, 12.0], [6.13, 3.071, 11.993], [6.123, 6.124, 12.035], [1.536, 1.536, 11.949], [1.542, 4.59, 11.932], [1.538, 7.651, 11.933], [4.588, 1.537, 11.933], [4.61, 4.607, 11.915], [4.603, 7.636, 11.924], [7.649, 1.541, 11.932], [7.639, 4.609, 11.92], [7.637, 7.642, 11.928], [15.305, 9.246, 14.153], [12.513, 8.918, 14.131], [9.243, 6.167, 14.146], [15.322, 6.155, 14.238], [12.573, 12.528, 14.111], [10.771, 10.777, 15.006], [8.935, 8.966, 14.13], [12.232, 6.14, 14.148], [8.952, 12.549, 14.107], [15.336, 12.234, 14.143], [16.308, 8.016, 16.4], [13.566, 7.152, 16.376], [10.779, 6.227, 16.492], [7.994, 5.305, 16.424], [15.421, 10.797, 16.493], [12.78, 9.882, 16.643], [9.852, 8.855, 16.668], [14.456, 13.578, 16.404], [11.754, 12.768, 16.652], [8.866, 11.789, 16.673], [14.484, 9.002, 18.629], [11.734, 8.086, 18.629], [8.984, 7.169, 18.629], [15.4, 6.253, 18.629], [13.567, 11.752, 18.629], [10.817, 10.836, 18.629], [8.067, 9.919, 18.629], [12.65, 5.336, 18.629], [9.901, 13.585, 18.629], [16.317, 12.669, 18.629], [16.317, 8.086, 20.679], [13.567, 7.169, 20.679], [10.817, 6.253, 20.679], [8.068, 5.336, 20.679], [15.4, 10.836, 20.679], [12.65, 9.919, 20.679], [9.901, 9.002, 20.679], [14.484, 13.585, 20.679], [11.734, 12.669, 20.679], [8.984, 11.752, 20.679]]}, "notes_on_the_results": {"warnings": ["The first layer's atoms have moved sideways against one another by 1.0 Å in rms, so that layer has turned or rearranged under the rest of the film, and the results are for that structure. In PET-MAD this placing takes 1.68 J/m² to part, against a median of 1.68 for all 16."]}, "run_times": ["search of a film's placings with PET-MAD (112 atoms): 105 s on 16 vCPUs (AMD EPYC).", "r²SCAN+rVV10 relaxation of a slab, 6 runs (40 to 112 atoms): 45 to 967 s each on 16 vCPUs (AMD EPYC, Intel Xeon)."]}